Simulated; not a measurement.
{"formula": "SrCu2O3", "space_group": "Cmmm", "property": "core-level binding energy in X-ray photoemission", "of": {"line": "O 1s"}, "method": {"name": "HSE06 without the valence electrons' spin–orbit coupling, with a core electron taken out of one atom in a supercell of 96 atoms, and the valence electrons relaxed (ΔSCF)", "program": "dft", "known_error": "In our tests without moments, this calculation in HSE06 missed 25 measured lines of B to Ti by 0.45 eV on average, mostly on the low side."}, "notes": ["The spins were started in the crystal's antiferromagnetic order.", "Counted from the valence band's top, an energy tells as much of that top as of the atom's charge, and a spectrum that is counted from the Fermi level would lie higher.", "The sites of O are numbered as the structure lists them, and a value without a site is the mean over its atoms.", "The energies are the calculation's own, with no measured line to set their scale. In the supercell, the DFT code's search for a lower state of the electrons was off. Satellites, vibrations and surfaces are left out.", "The remaining notes are on the crystal's structure and ground state.", "The measured crystal that matches it was made under high pressure, and may be only metastable at normal pressure.", "r²SCAN can choose the wrong magnetic order, or give one to a crystal that really has none."], "caution": "The crystal's structure or ground state is in some doubt; see the notes after the results.", "structure": {"cell": {"a": 3.92, "b": 11.526, "c": 3.504}, "sites": [["Sr", "2a", 0, 0, 0], ["Cu", "4j", 0, 0.3347, 0.5], ["O", "2c", 0.5, 0, 0.5], ["O", "4j", 0, 0.1703, 0.5]], "relaxed_in": "r²SCAN", "starting_structure": "a calculated one from the Materials Project"}, "values": {"binding_energy_from_the_valence_band_top_eV": 527.07, "binding_energy_from_the_valence_band_top_by_site_eV": {"O1": 527.04, "O2": 527.08}, "counted_from": "the valence band's top"}, "ground_state": {"method": "r²SCAN", "program": "dft", "energy_above_hull_meV_per_atom": 8, "magnetic_order": "antiferromagnetic"}, "notes_on_the_results": {"notes": ["The same calculation in plain r²SCAN gives a mean of 528.71 eV. Part of that difference is the core's own, and alike in all of the element's crystals.", "The hole leaves the supercell charged. The DFT code adds 0.28 eV for its periodic images, with the electrons' permittivity of 3.6 to 11.8 that it gives in PBEsol+U.", "The remaining notes are on the crystal's structure and ground state.", "The crystal's relaxation began in space group Pmmn with 12 atoms in the primitive cell, and ended within 0.03 Å of the higher symmetry of space group Cmmm.", "Without a U, the gap in r²SCAN of a compound with moments on an open d shell can be several times too narrow."]}, "run_times": {"this_property": ["HSE06 single point (24 atoms, 32 k-points, spin-polarised): 1.8 min on 16 vCPUs (Intel Xeon).", "PBEsol+U DFPT permittivity and Born charges with their ground state (24 atoms, 100 k-points, 400-point k-mesh for the field's response in a reduced basis, spin-polarised): 12 min on 32 vCPUs (AMD EPYC).", "pydefect, image-charge correction: 3 s on 4 vCPUs (AMD EPYC).", "HSE06 ΔSCF core-level binding energy from a ground state and a core-hole run, 2 runs (96 atoms, 8 k-points, spin-polarised): 1.8 to 2.7 h each on 32 vCPUs.", "r²SCAN single point (24 atoms, 32 k-points, spin-polarised): 23 s on 4 vCPUs (AMD EPYC).", "r²SCAN ΔSCF core-level binding energy from a ground state and a core-hole run, 2 runs (96 atoms, 8 k-points, spin-polarised): 10 min each on 16 vCPUs (AMD EPYC).", "Together these used 159 vCPU-hours."]}}